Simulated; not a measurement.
{"formula": "AgGaS2", "space_group": "I-42d", "property": "relaxed structure and ground state", "method": {"name": "vdW-DF-cx", "program": "VASP 6.6.1", "in_general": "The crystal is relaxed with density functional theory in VASP, a plane-wave PAW code, using vdW-DF-cx, a nonlocal van der Waals functional, with spin. DFT starts from a learned potential's guess (PET-MAD or PET-OMat) where that lies near the starting structure, and from the starting structure too where the guess goes far. A few collinear magnetic orders are tried wherever a moment survives, and the relaxation keeps the starting symmetry unless such an order lowers it. All this is at 0 K, for perfectly ordered crystals, without zero-point energy, spin–orbit coupling or a Hubbard U. VASP gives the energies, forces and stresses, and our own optimiser moves the atoms and the cell, with the stress corrected for the finite cutoff."}, "structure": {"cell": {"a": 5.706, "c": 10.442}, "sites": [["Ag", "4a", 0, 0, 0], ["Ga", "4b", 0, 0, 0.5], ["S", "8d", 0.2834, 0.25, 0.125]], "relaxed_in": "vdW-DF-cx", "starting_structure": "a measured one from the Crystallography Open Database", "before_relaxation": {"space_group": "I-42d", "cell": {"a": 5.743, "c": 10.26}, "sites": [["Ag", "4a", 0, 0, 0], ["Ga", "4b", 0, 0, 0.5], ["S", "8d", 0.28, 0.25, 0.125]]}}, "values": {"volume_Å3_per_atom": 21.25, "density_g_per_cm3": 4.72, "formation_energy_eV_per_atom": -0.506, "band_gap_eV": 0.96, "least_direct_gap_eV": 0.96, "magnetic_order": "none"}, "measured": ["Measured at an unlisted temperature: a = 5.743 Å and c = 10.260 Å (Hahn et al., Zeitschrift für anorganische und allgemeine Chemie, 1953; COD 1509348). The relaxed volume is 0.5% larger. In the measured cell, the relaxed fractional coordinates put every atom within 0.02 Å of its measured place."], "notes_on_the_results": {"notes": ["Relaxed AgGaS₂: space group I-42d, 8 atoms in the primitive cell, 21.25 Å³ per atom, 4.72 g/cm³", "Neighbours: Ag has 4 S at 2.52 Å [AgS₄ tetrahedron, angles 106 to 118°]. Ga has 4 S at 2.29 Å [GaS₄ tetrahedron]. S has 2 Ga at 2.29 Å and 2 Ag at 2.52 Å. The shortest Ag–Ag distance is 3.87 Å, Ag–Ga 3.87 Å and Ga–Ga 3.87 Å.", "Formation energy: −0.506 eV per atom, from fcc Ag (space group Fm-3m), α-Ga (space group Cmce) and orthorhombic S₈ (space group Fddd).", "Magnetism: no moments survive from a start with parallel spins.", "Band gap (vdW-DF-cx): 0.96 eV, direct, at Γ."]}, "run_times": {"this_calculation": ["VASP, vdW-DF-cx single point, 3 runs (8 atoms): from 45 s (32 k-points, spin-polarised, light settings) to 3.7 min (128 k-points) on 16 vCPUs (AMD EPYC), summing to 6.1 min.", "The learned potential PET-OMat, finite-difference Hessian to precondition DFT's relaxation (8 atoms): 12 s on 4 vCPUs (AMD EPYC).", "VASP, vdW-DF-cx relaxation (8 atoms, 75 k-points, 4 steps): 2.3 min on 16 vCPUs (AMD EPYC).", "VASP, vdW-DF-cx single point with band energies (8 atoms, 147 k-points, bands at 93 k-points): 2.3 min on 16 vCPUs (Intel Xeon).", "Together these used 2.9 vCPU-hours."]}}